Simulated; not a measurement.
{"formula": "TiNbMn", "space_group": "Imma", "property": "electric field gradients and quadrupole couplings", "method": {"name": "r²SCAN", "program": "dft", "known_error": "In our tests on 74 crystals, none a known magnet or with a U, 83 quadrupole couplings lay typically 10% from the measured ones, but small ones can be far off, and in four salts with nearly degenerate d orbitals Fe's Mössbauer splittings were mostly 1.6 to 3 times too large."}, "notes": ["The gradients are for atoms at rest. Vzz is the tensor's principal value of largest size. A coupling is the size of eQVzz/h, for the isotope's tabulated quadrupole moment Q (Stone, IAEA, INDC(NDS)-0833, 2021).", "The gradients are those of the magnetic state, whose order, uneven filling of the orbitals or slight distortion can give a site a gradient or an asymmetry that the structure's symmetry forbids. Where it makes a site's atoms differ, the largest is given. An NQR line leaves out the hyperfine field of that order, which would split it.", "The remaining notes are on the crystal's structure and ground state.", "r²SCAN can give a metal moments that are too large, or that the real one lacks, and can choose the wrong order."], "caution": "Some of these results are doubtful; see the notes after them.", "structure": {"cell": {"a": 5.242, "b": 5.272, "c": 7.059}, "sites": [["Ti", "4e", 0, 0.25, 0.6189], ["Nb", "4a", 0, 0, 0], ["Mn", "4c", 0.25, 0.25, 0.25]], "relaxed_in": "r²SCAN", "starting_structure": "a guess, made by putting other elements into a known structure and scaling its cell"}, "values": {"sites": {"Ti": {"Vzz_1e21_V_per_m2": 1.63, "asymmetry": 0.12, "isotope": "49Ti", "quadrupole_coupling_size_MHz": 9.73, "highest_NQR_line_MHz": 2.08}, "Nb": {"Vzz_1e21_V_per_m2": 7.22, "asymmetry": 0.37, "Vzz_axis": "towards a neighbouring Nb", "isotope": "93Nb", "quadrupole_coupling_size_MHz": 55.9, "highest_NQR_line_MHz": 9.21}, "Mn": {"Vzz_1e21_V_per_m2": -1.44, "asymmetry": 0.03, "isotope": "55Mn", "quadrupole_coupling_size_MHz": 11.5, "highest_NQR_line_MHz": 3.44}}}, "ground_state": {"method": "r²SCAN", "program": "dft", "energy_above_hull_meV_per_atom": 141, "magnetic_order": "ferrimagnetic"}, "notes_on_the_results": {"notes": ["By Löwdin's projections, Nb's d orbitals hold 4.63 electrons, and dxy + dx²−y² − (dxz + dyz)/2 − dz² is −0.12, with z along the axis of Vzz. These counts move charge from anions to cations, so they compare only between sites with like neighbours, and to about 0.03 electron. A positive imbalance makes Vzz more positive, but uneven p orbitals, which aren't counted, often outweigh it.", "At Ti and Mn, a coarser mesh of k-points may change the gradient by up to a quarter, or by 0.04 × 10²¹ V/m² where it is small."]}, "run_times": {"this_property": ["r²SCAN single point with electric field gradients, 2 runs (6 atoms, spin-polarised): 37 s (16×16×16 k-mesh) and 53 s (2,000 k-points) on 16 vCPUs.", "r²SCAN single point (6 atoms, 10×10×10 k-mesh, spin-polarised): 36 s on 16 vCPUs (Intel Xeon).", "Together these used 34 vCPU-minutes."]}}